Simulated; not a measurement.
{"formula": "Ca2N", "space_group": "P-3m1", "property": "optical response and colour of a metal", "method": {"name": "r²SCAN+rVV10", "program": "dft", "known_error": "In our tests on 21 metals, its reflectance near 633 nm missed the measured one by 4 percentage points in the median, but by 19 to 28 in copper, TiN and AuAl₂, and in an earlier test by 38 in VN."}, "notes": ["The spectrum is that of independent particles, without local fields or spin–orbit coupling. The free electrons' damping isn't calculated, but taken as 0.1 eV. The transitions between bands are smeared by 0.1 eV, and their lifetimes, which would smooth peaks and dips, are left out.", "A reflectance is a flat surface's at normal incidence, and the colour is that of its mirror reflection in daylight. They and ε are means over polarisations. The film is free-standing and has that mean ε, and the sunlight is AM1.5G. The sphere is far smaller than the wavelength, and a value for a range is a mean over photon energy.", "Local fields would change ε most for light polarised perpendicular to its layers.", "The lowest plasmon is taken as the first energy at which ε₁ rises through zero with an ε₂ under 2, or under 5 if that zero is sharp. The strongest peak of energy loss can lie far higher."], "structure": {"cell": {"a": 3.578, "c": 6.429}, "sites": [["Ca", "2d", "1/3", "2/3", 0.1938], ["N", "1a", 0, 0, 0]], "relaxed_in": "r²SCAN+rVV10", "starting_structure": "a calculated one from the Alexandria database"}, "values": {"unscreened_plasma_energy_of_free_electrons_eV": 2.87, "least_unscreened_plasma_energy_over_polarisations_eV": 0.93, "polarisation_of_plasmon_and_onset": "across c", "lowest_plasmon_eV": 1.5, "interband_onset_eV": 2.02, "width_of_clear_window_above_plasmon_eV": 0.53, "reflectance_percent": {"450 nm": 21, "550 nm": 19, "633 nm": 15, "650 nm": 14}, "permittivity_at_633_nm": {"ε1": 5.6, "ε2": 1.4}, "interband_ε2": {"0.5 eV": 0.0, "0.75 eV": 0.0, "1 eV": 0.0, "1.25 eV": 0.0, "1.5 eV": 0.02, "2 eV": 1.6, "3 eV": 6.3, "5 eV": 2.5}, "colour_CIELAB": {"L*": 50, "a*": -1, "b*": -4, "C*": 5}, "sunlight_absorbed_by_an_opaque_piece_percent": 66, "daylight_through_a_10_nm_film_percent": 70, "width_of_hyperbolic_range_eV": 1.05, "absorption_of_a_small_sphere_in_water_um2_per_um3": {"400 to 700 nm": 8.5, "700 to 1350 nm": 19}, "mean_interband_ε2_from_800_to_2500_nm": 0.0}, "measured": ["Measured on Ca2N (R-3m): plasma energy 2.78 eV (Drude-Lorentz fit to reflectivity)."], "ground_state": {"method": "r²SCAN+rVV10", "program": "dft", "energy_above_hull_meV_per_atom": 0, "magnetic_order": "none"}, "notes_on_the_results": {"notes": ["The free electrons' plasma energy is 2.87 eV (3.5 across c and 0.9 along c). The plasmon is given for light polarised across c, where the crystal conducts best. With the transitions between bands, the lowest plasmon lies at 1.50 eV, where that polarisation's ε₁ rises through zero and ε₂, with the free electrons' part, is 0.37. By axis, the lowest plasmons are: 1.50 eV across c and 0.35 eV along c.", "Up to 8 eV, the mean ε₂ of the transitions between bands has local peaks of 6.3 at 3.0 eV, 4.9 at 4.5 eV and 3.9 at 7.0 eV. For light polarised across c, the ε₂ of the transitions between bands first reaches 1 at 2.02 eV. It stays under 1 from the plasmon up to 2.02 eV, which is a clear window of 0.53 eV.", "At 633 nm, by axis, ε is 3.0 + 0.92i across c and 11 + 2.4i along c. Depending on the polarisation, it reflects 8% across c and 29% along c, a contrast of 21 points.", "Between 0.5 and 5 eV, a small sphere of it in water absorbs with its most prominent peak at 1.19 eV, where its cross-section for each volume is 120 μm² per μm³ and ε is −3.5 + 0.70i for the polarisation that absorbs most. The sphere's plasmon needs ε₁ near −3.5 and a small ε₂.", "From 0.40 eV to 1.45 eV the crystal is hyperbolic: ε₁ is negative for one polarisation and positive for another, and in both larger in size than ε₂. The loss matters least at 0.90 eV, where ε is −9.8 + 1.6i across c and 5.8 + 0.12i along c. Its lower end is set by the positive ε₁, and just beyond it ε is 1.1 + 1.4i along c. Its upper end is set by the negative ε₁, and just beyond it ε is −0.33 + 0.39i across c."]}, "run_times": {"this_property": ["r²SCAN+rVV10 single point with independent-particle optics (3 atoms, 1,029 k-points, 44 bands, k·p interpolation between the k-points): 21 s on 4 vCPUs (AMD EPYC)."]}}